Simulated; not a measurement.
{"fragment": "Al(EtCp)(CH3)2", "formula": "AlC9H15", "abbreviations": {"EtCp": "ethylcyclopentadienyl, C7H9"}, "face": "RuAl(110)", "about": "Part of a network of reactions for the thermal atomic layer deposition of RuAl on itself. The slab was cut from the crystal at rev-vdW-DF2's lattice (a = 2.993 Å), and is 6.3 Å thick, with its lowest 50% of atoms held and Al and Ru outermost. In rev-vdW-DF2 its surface energy is 42% above that of the lowest face that was tried, (100), at chemical potentials midway between those of the film's equilibria with its two neighbouring solids. In rev-vdW-DF2's tests of this slab with Cl, CO and an adatom, a finer k-mesh than the energies' moved an energy of adsorption by up to 0.007 eV (0.4%), a wider cell (where the site was the same) by 0.01 eV (0.6%), and more held layers by 0.05 eV (2.7%), where the percentages are of those energies' mean size. The clean slab has no moment in rev-vdW-DF2, but r²SCAN+rVV10 has a magnetic state that is 1 meV an atom lower, which isn't used.", "method": "Plane-wave PAW DFT. rev-vdW-DF2 made the structures and vibrations, from starts that learned potentials proposed, and r²SCAN+rVV10, optB88-vdW and RPBE are single points on those structures. optB88-vdW is close kin to rev-vdW-DF2, so their agreement shows little, and RPBE has no dispersion, so it binds large fragments too weakly. A star marks what is adsorbed. Each fragment is alone in its cell on a clean face, where a film that grows is crowded and rough. Energies are electronic, with no zero-point energy unless they say so. The slab is Al56Ru56, with its lowest 56 atoms held, in a cell of 1.77 nm² by 25 Å, with a dipole correction. Its k-mesh is 2×2 shifted for structures and 3×3 shifted for energies, which are extrapolated from a Gaussian smearing of 0.2 eV. Each energy had a search for lower electronic states. rev-vdW-DF2's also tested for a magnet, and the other methods have spin only where it found one. Free molecules and solids were relaxed in rev-vdW-DF2 too, in cells and meshes of their own, and each method has one cutoff for them and the slab. Atoms count as bonded within 1.22 times the sum of their covalent radii plus 0.1 Å, and hollows of different stacking aren't told apart. Wavenumbers are with the slab held still, so by the reduced mass the stretch of a bond to one of its atoms is too low, by up to about half where that atom is much the lighter.", "search": "The learned potential PET-MAD relaxed 112 starts, which were made by docking it at random sites. It then tried 96 changes to the lowest. Another learned potential relaxed 144 more starts. DFT relaxed 4 of the proposed structures.", "known_errors": ["Against 9 binding energies of H, O and small molecules on Ru, Rh and Ir, derived from measurements, the mean absolute error was 0.33 eV (29% of the mean size) in rev-vdW-DF2, 0.49 (43%) in r²SCAN+rVV10, 0.33 (29%) in optB88-vdW and 0.29 (25%) in RPBE. In rev-vdW-DF2, all of them were too strong. RPBE's error is mostly that of NH₃ and two alkanes, which it binds too weakly or not at all. In rev-vdW-DF2, 7 differences between them of over 0.2 eV (0.61 on average) were 25% off, and 100% had the right sign. So rev-vdW-DF2 missed our pass mark (0.2 eV and 25%, with differences under 50% off and 85% right in sign). Trends between faces are barely tested. No measured case had a halogen, a precursor or a large ligand, or was on Mo or a compound.", "In all 26 whole reactions that were checked against tabulated enthalpies (of metal halides, carbonyls and RuO₄), all four methods put the way from the gaseous precursor to the film too far uphill, by a mean 1.6 to 1.9 eV a molecule (47% to 57% of the mean size). Their spread doesn't show this error, and how it's shared among the steps is unknown.", "A random 75 early fragments were searched again, about three times as hard and from another seed. In rev-vdW-DF2 that found a state over 0.1 eV lower (3% of a mean formation energy) in 6 of them, by at most 0.8 eV. The larger ones among them had had about 50 to 65 starts on PET-MAD, where later ones have 112."], "first_starts_that_became_something_else_on_PET-MAD": {"Al(EtCp)(CH3)* + CH3*": 16, "Al(cyclo[C(CHCH3)CHCHCHCH])(CH3)2* + H*": 2, "Al(CH3)* + cyclo[C(CHCH3)CHCHCHCH]* + CH3* + H*": 2, "Al(cyclo[C(CH2CH3)CHCHCH2CHCH])(CH3)* + H*": 1}, "adsorption_energy_eV": {"reaction": "Al(EtCp)(CH3)2(g) → Al(EtCp)(CH3)2*", "rev-vdW-DF2": -3.14, "r²SCAN+rVV10": -3.5, "optB88-vdW": -2.91, "RPBE": -0.68, "range": "2.82 eV, 110% of their mean size (0.59 eV without RPBE)", "signs": "agree"}, "formation_energy_eV": {"reaction": "Al(solid) + 9 CH4(g) → Al(EtCp)(CH3)2* + 10.5 H2(g)", "rev-vdW-DF2": 5.06, "r²SCAN+rVV10": 5.7, "optB88-vdW": 5.08, "RPBE": 8.66, "range": "3.60 eV, 59% of their mean size (0.64 eV without RPBE)", "signs": "agree"}, "desorption": {"about": "Whole, by detailed balance with an ideal gas, assuming that every collision sticks with no barrier, on 15 sites a nm². It may react sooner. The adsorbate's atoms vibrate harmonically on a rigid slab, with imaginary modes and those under 50 cm⁻¹ raised to that, which understates the entropy of what is loosely bound.", "°C": [200, 300, 400], "rev-vdW-DF2_zero_point_change_on_adsorbing_eV": -0.09, "free_energy_of_adsorption_at_10_Pa_eV": {"rev-vdW-DF2": [-1.54, -1.19, -0.84], "r²SCAN+rVV10": [-1.91, -1.56, -1.21], "optB88-vdW": [-1.32, -0.96, -0.62]}, "log10_rate_constant_per_s": {"rev-vdW-DF2": [-12.6, -6.7, -2.6], "r²SCAN+rVV10": [-16.5, -9.9, -5.3], "optB88-vdW": [-10.2, -4.7, -0.9], "range": [6.3, 5.2, 4.4]}, "unbound_at_this_structure_or_too_weakly_bound_for_a_rate_in": ["RPBE"]}, "in_rev-vdW-DF2": {"bonded": "Al to 1 Al and 2 Ru; C to 1 Ru (×5); C to 1 Al", "bonds_to_the_slab_Å": {"Al1–Ru(s)": [2.56, 2.57], "Al1–Al(s)": [2.59], "C6–Ru(s)": [2.54], "C17–Ru(s)": [2.27], "C18–Al(s)": [2.53], "C20–Ru(s)": [2.25], "C22–Ru(s)": [2.24], "C24–Ru(s)": [2.24]}, "own_bonds_Å": {"Al1–C2": 2.01, "Al1–C6": 2.01, "C10–C14": 1.52, "C14–C17": 1.52, "Al1–C18": 2.08, "C17–C18": 1.54, "C18–C20": 1.52, "C20–C22": 1.43, "C17–C24": 1.44, "C22–C24": 1.49}, "bader_charge_e": "not given, as its basins were doubtful", "work_function_eV": {"clean": 4.91, "with_it": 4.28}, "d_band_centre_of_the_bonded_atoms_when_clean_eV": -0.83, "largest_move_of_a_slab_atom_Å": 0.17, "wavenumbers_cm-1": "79 95 106 134 142 162 174 178 196 200 209 235 243 255 259 282 310 337 353 368 443 460 519 554 581 593 629 635 663 723 744 789 798 857 900 933 949 957 977 1001 1035 1041 1083 1146 1161 1171 1173 1238 1269 1302 1311 1323 1329 1345 1356 1365 1372 1379 1420 1426 2671 2709 2735 2761 2857 2917 2934 2934 2972 3006 3012 3019 3049 3058 3072", "poses_and_their_eV_above_it_on_the_structures_mesh": [["Al to 1 Al and 2 Ru; C to 1 Ru (×5); C to 1 Al", 0.0], ["Al to 1 Al and 2 Ru; C to 1 Ru (×5); C to 1 Al", 0.06], ["Al to 1 Al and 2 Ru; C to 1 Ru (×5)", 0.25], ["Al to 1 Al and 2 Ru; C to 1 Ru (×3); C to 1 Al and 1 Ru (×2)", 0.37]], "structure_Å": "Al1 0.00 0.00 2.02; C2 -1.89 -0.20 2.66; H3 -1.79 -0.94 3.47; H4 -2.76 -0.60 2.07; H5 -2.22 0.76 3.07; C6 1.05 1.60 2.63; H7 1.83 1.18 3.29; H8 1.62 2.34 2.01; H9 0.35 2.22 3.21; C10 -0.92 -5.05 3.05; H11 -0.07 -5.73 3.24; H12 -1.36 -5.35 2.06; H13 -1.70 -5.25 3.79; C14 -0.52 -3.58 3.06; H15 -1.40 -2.97 2.79; H16 -0.29 -3.30 4.11; C17 0.68 -3.14 2.24; C18 1.13 -1.69 2.45; H19 1.01 -1.48 3.55; C20 2.63 -1.71 2.19; H21 3.25 -0.94 2.66; C22 3.07 -3.07 2.13; H23 4.01 -3.42 2.55; C24 1.87 -3.95 2.13; H25 1.94 -4.96 2.54; Al(s) 0.92 -1.28 -0.03; Ru(s) -1.64 -0.40 0.10; Ru(s) 0.96 1.42 0.10; Ru(s) 0.91 -3.87 0.10; Ru(s) 3.36 -2.13 0.11"}, "notes_on_the_results": {"doubts": ["It has a ring that lies on the slab, and holds its Al by only one carbon, so it's well on the way to splitting."]}, "run_times": ["a search for a fragment's poses with the learned potential PET-MAD (137 atoms): 1,392 s on 16 vCPUs (AMD EPYC).", "relaxations with a learned potential, and not DFT (137 atoms): 48 s on one shared H100.", "rev-vdW-DF2 relaxation of a slab, 5 runs (112 to 137 atoms): 59 to 756 s each on 16 vCPUs (AMD EPYC, Intel Xeon).", "rev-vdW-DF2 single point on a slab, with a search for lower electronic states, 3 runs (112 to 137 atoms): 43 to 1,546 s each on 16 vCPUs (AMD EPYC, Intel Xeon).", "r²SCAN+rVV10 single point on a slab, with a search for lower electronic states, 2 runs (112 to 137 atoms): 177 to 346 s each on 16 vCPUs (AMD EPYC).", "optB88-vdW single point on a slab, with a search for lower electronic states, 2 runs (112 to 137 atoms): 164 to 302 s each on 16 vCPUs (Intel Xeon).", "RPBE single point on a slab, with a search for lower electronic states, 2 runs (112 to 137 atoms): 69 to 172 s each on 16 vCPUs (AMD EPYC, Intel Xeon).", "rev-vdW-DF2 force constants of an adsorbate by finite differences in the DFT code, 5 runs (137 atoms): 883 to 2,960 s each on 16 vCPUs (Intel Xeon)."]}